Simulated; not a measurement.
{"formula": "Ca3LaAg2", "space_group": "Pmc2_1", "property": "magnetic ground state among collinear orders", "method": {"name": "r²SCAN", "program": "dft", "known_error": "On metals with no moment on V to Ni or in an f shell in our tests, it told rightly whether a magnet has a net moment or is an antiferromagnet in 4 of 7, gave moments to 7 of 18 that have no magnetic order, and made weak magnets' moments several times too large. Its competing phases and elements may have used any of our builds. Put on one zero, their energies agreed within 0.13 meV per atom in nine of ten, but about one magnetic run in fifty ended in another state."}, "caution": "Some of these results are doubtful; see the notes after them.", "values": {"magnetic_order": "ferromagnetic", "kind_of_order_is_decided_in_this_method": false, "net_moment_μB_per_formula_unit": 0.19, "magnetisation_T": 0.012, "spin_polarisation_at_fermi_level_percent": -4, "list_of_orders": [{"order": "parallel spins", "energy_meV_per_magnetic_atom": 0}, {"order": "no moments", "energy_meV_per_magnetic_atom": 2.8}]}, "structure": {"cell": {"a": 4.989, "b": 9.767, "c": 7.555}, "sites": [["Ca", "2a", 0, 0.0776, 0], ["Ca", "2a", 0, 0.3174, 0.3774], ["Ca", "2b", 0.5, 0.1755, 0.6714], ["La", "2b", 0.5, 0.428, 0.0442], ["Ag", "2a", 0, 0.3666, 0.7819], ["Ag", "2b", 0.5, 0.1391, 0.2657]], "relaxed_in": "r²SCAN", "starting_structure": "a calculated one from the Alexandria database"}, "ground_state": {"method": "r²SCAN", "program": "dft", "energy_above_hull_meV_per_atom": 47}, "notes_on_the_results": {"notes": ["By their coarse meshes of k-points, the list's energies can be several meV off.", "The polarisation is averaged over about 0.1 eV, and is negative since it favours the minority spin.", "The magnetic order is undecided, since the lowest states are too close to rank with confidence. The values are for one of them. The moment lies between the atoms. DFT often gives a metal weak moments that the real one lacks, so this one's may not be real.", "No state is clearly lower than this one, of those found from six collinear starts. The list's distances and energies, per La, are from rougher runs with fewer k-points, on the structure relaxed from parallel spins. With the full k-points, and relaxed only where that promised a gain, the best other state lies 0.5 meV per La higher. Most of the moment lies outside the spheres of the atoms that count as magnetic, so these energies aren't couplings between those atoms' spins. One rougher run, whose opposed spins are slight within the atomic spheres, ended 0.7 meV per La above parallel spins, and isn't counted among the other states."]}}